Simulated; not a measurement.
{"formula": "CuNbO3", "space_group": "C2/m", "property": "refractive index and optical absorption", "method": {"name": "r²SCAN by independent particles, moved to HSE06's gap, without excitons, local fields, phonons or spin–orbit coupling", "program": "dft", "known_error": "In our tests on 54 crystals with direct gaps over 1.2 eV, it missed the refractive index measured below the gap by 3% on average, while Abbe numbers were about a quarter too high, and absorption near the edge was often only half the measured."}, "notes": ["The onsets share the error of HSE06's gap. In our tests on 25 oxides of early transition metals to which it gave 2 to 4 eV, HSE06 missed the measured gap, mostly an edge of absorption, by 0.4 eV on average, and was usually too wide.", "Coordinates of k are in the reciprocal axes of the conventional cell.", "The remaining notes are on the crystal's structure and ground state.", "r²SCAN binds monovalent Cu in oxides too weakly against divalent Cu and the metal, by about 0.1 eV for each Cu atom in our test against measurement. So it makes Cu₂O unstable against CuO and Cu, though the real one is stable.", "r²SCAN puts Cu's and Ag's filled d levels too high, so such a compound's gap is typically 0.8 to 1.5 eV too narrow, and can close."], "structure": {"cell": {"a": 9.544, "b": 8.55, "c": 6.745, "beta": 90.47}, "sites": [["Cu", "4g", 0, 0.1536, 0], ["Cu", "4i", 0.2185, 0, 0.2057], ["Nb", "4h", 0, 0.2014, 0.5], ["Nb", "4i", 0.252, 0, 0.7297], ["O", "4i", 0.1287, 0, 0.4435], ["O", "4i", 0.3161, 0, 0.9803], ["O", "8j", 0.0956, 0.1635, 0.761], ["O", "8j", 0.131, 0.3381, 0.3913]], "relaxed_in": "r²SCAN", "starting_structure": "a measured one from the Crystallography Open Database"}, "values": {"refractive_index_at_long_wavelengths": 2.32, "electronic_permittivity": 5.41, "refractive_index_at_589_nm": 2.59, "refractive_index_at_589_nm_by_polarisation": {"along b": 2.46, "at 40° from a": 2.56, "at 39° from c": 2.76}, "birefringence_at_long_wavelengths": 0.218, "birefringence_at_589_nm": 0.296, "abbe_number": null, "onset_of_direct_absorption_at_1_per_μm_eV": 2.25, "onset_above_band_gap_eV": 0.04, "onset_of_direct_absorption_at_10_per_μm_eV": 2.88, "direct_absorption_at_589_nm_per_μm": 0, "efficiency_of_an_ideal_solar_cell_0.5_μm_thick_by_direct_absorption_percent": 15.0}, "measured": ["The measured optical gap is 2 eV, at an unstated temperature, taken here to be of the form with space group C2/m (quoted by Kanhere and Chen, Molecules, 2014).", "A measured optical gap includes the effect of vibrations, which usually narrow it, by as much as 1 eV in the widest gaps. The exciton's binding lowers it too, and only some calculations include that. It can lie above a calculated one where the gap is indirect or forbidden, or where it is read from a Tauc plot, which depends on the kind of transition that is assumed."], "ground_state": {"method": "r²SCAN", "program": "dft", "energy_above_hull_meV_per_atom": 32, "magnetic_order": "none"}, "notes_on_the_results": {"notes": ["Every transition is moved up by 0.98 eV, which makes the least direct gap 2.25 eV, as in HSE06. The band gap in HSE06 is 2.21 eV, and without phonons nothing is absorbed between the two.", "The transition across r²SCAN's least direct gap, at a point near k = (0, 0.53, 0), is weak: its Kane energy 2|p|²/m is 0.04 eV, as a mean over polarisations. No transition at that point up to 3.0 eV higher has a mean Kane energy of 1 eV.", "The polarisations' onsets lie close together: their spread, from where one reaches 1 per μm to where all do, is 0.03 eV.", "Up to 9 eV, the mean ε₂, smoothed, has peaks of 1.3 at 2.4 eV, 4.2 at 3.1 eV, 4.1 at 3.9 eV and 6.6 at 6.6 eV.", "The mean index rises by 0.0028 from 656 to 486 nm, for an Abbe number of 571.0, which doesn't count, since the crystal absorbs at or near those wavelengths.", "The mean indices, the absorption, its onsets and the efficiency are from n and k averaged over the three principal polarisations, whose permittivities are the eigenvalues of the complex tensor. The electronic permittivity is the mean of those eigenvalues in the static limit, and so needn't be the mean index squared.", "Sunlight (AM1.5G) offers 10.5 mA/cm² above the band gap of 2.21 eV, of which a film 500 nm thick on a mirror, with no reflection at its front, absorbs 8.5. With only the radiative loss of a perfect absorber with that gap, a film's efficiency would be 15.0%."]}, "run_times": {"this_property": ["HSE06 single point with band energies (20 atoms, 75 k-points, bands at 5 k-points): 3.8 min on 16 vCPUs (Intel Xeon).", "r²SCAN single point with independent-particle optics, 2 runs (20 atoms, 72 k-points): 30 s (1 k-point for the optics, 46 empty bands) and 7.6 min (80 empty bands) on 4 vCPUs (AMD EPYC).", "Together these used 92 vCPU-minutes."]}}